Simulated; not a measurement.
{"series": "Lone atoms going under CoSi₂(110)", "what_changes": "the guest", "about": "These values are gathered from the members' own records, and the series may have further members that aren't given here. A pair of members is compared in the methods that have both. The methods disagree on it if two put it in opposite orders, each by more than any stated margin, and it's otherwise too close to tell if one is within that margin. Signs are counted likewise. A percentage is null where the mean size is within the margin. Agreement between methods doesn't show that they're right.", "quantities": [{"quantity": "the shallow state's energy over that on the face, in eV", "methods_and_checks": ["Plane-wave PAW DFT in VASP 6.6.1, with its usual datasets at 450 eV. rev-vdW-DF2 made the structures, from the proposals of the learned potential PET-MAD. RPBE, BEEF-vdW and r²SCAN+rVV10 are single points on those, with all lengths scaled to each one's own lattice. The face is an ideal one, in a small cell with no other defect, and energies are electronic unless they say otherwise. The shallow zone is the first 2 to 3 Å under the face, and the deep one the next as many. The values are for one atom going under, while any others stay on the face. Our check against measurements, mostly quoted ones, had only lone atoms in pure metals, with no halogen and only two on a lattice site. It added the interstitials' zero-point energies. For the deepest H's energy against the enthalpy of solution in the bulk, in 14 cases (H), rev-vdW-DF2 was off by a mean 0.11 eV (24% of their mean size), and by 21% in the changes between them, which met our mark. The first figure is 42% in RPBE, 52% in BEEF-vdW and 23% in r²SCAN+rVV10. For the face's state against the deepest, beside the enthalpy of segregation, in 15 cases (C, S, Si and H), rev-vdW-DF2 was off by a mean 0.29 eV (23% of their mean size), and by 56% in the changes between them, which missed our mark. The first figure is 25% in RPBE, 25% in BEEF-vdW and 30% in r²SCAN+rVV10. Those on a lattice site were off by 0.70 eV (50%) and 0.75 eV (79%), against measurements that we had marked beforehand as weak. For the barriers against measured ones, most of which are of diffusion in the bulk and were set beside the inner hop's, in 15 cases (C, H, N and O), rev-vdW-DF2 was off by a mean 0.24 eV (18% of their mean size), and by 34% in the changes between them, which missed our mark. The first figure is 17% in RPBE, 19% in BEEF-vdW and 19% in r²SCAN+rVV10."], "members": [{"member": "H", "rev-vdW-DF2": 1.0, "RPBE": 1.01, "BEEF-vdW": 1.05, "r²SCAN+rVV10": 1.17}, {"member": "B", "note": "The shallow state has one of the film's atoms 1.3 Å off its site, so its energy includes that rearrangement. The top before the deep state may be too high, as another route couldn't be settled in DFT. Its proposed saddle didn't converge.", "rev-vdW-DF2": 0.01, "RPBE": 0.1, "BEEF-vdW": 0.07, "r²SCAN+rVV10": 0.2}, {"member": "C", "note": "The deep state isn't the lowest that was found. A structure with one of the film's atoms moved by over 1.5 Å lies 0.05 eV lower, in rev-vdW-DF2 on the structures' mesh, and such structures weren't sought for themselves. The top before the shallow state may be too high, as another route couldn't be settled in DFT. Its proposed saddle didn't converge. The top before the deep state may be too high, as another route couldn't be settled in DFT. Its proposed saddle didn't converge. The top before the deep state has a minimum on its inner side that lies 0.18 eV under that side's state, so the barrier from there is that much higher.", "rev-vdW-DF2": 0.44, "RPBE": 0.54, "BEEF-vdW": 0.49, "r²SCAN+rVV10": 0.68}, {"member": "O", "note": "The top before the shallow state may be too high, as another route couldn't be settled in DFT. Its proposed saddle didn't converge.", "rev-vdW-DF2": 2.54, "RPBE": 2.79, "BEEF-vdW": 2.73, "r²SCAN+rVV10": 2.72}, {"member": "F", "rev-vdW-DF2": 3.98, "RPBE": 4.21, "BEEF-vdW": 4.14, "r²SCAN+rVV10": 4.32}, {"member": "P", "rev-vdW-DF2": 3.32, "RPBE": 3.29, "BEEF-vdW": 3.23, "r²SCAN+rVV10": 3.77}, {"member": "Cl", "note": "The shallow state isn't the lowest that was found. A structure with one of the film's atoms moved by over 1.5 Å lies 2.40 eV lower, in rev-vdW-DF2 on the structures' mesh, and such structures weren't sought for themselves. The deep state isn't the lowest that was found. A structure with one of the film's atoms moved by over 1.5 Å lies 1.12 eV lower, in rev-vdW-DF2 on the structures' mesh, and such structures weren't sought for themselves. The top before the shallow state may be too high, as another route couldn't be settled in DFT. Its proposed saddle didn't converge. The top before the deep state may be too high, as another route couldn't be settled in DFT. Its proposed saddle didn't converge.", "rev-vdW-DF2": 6.25, "RPBE": 6.45, "BEEF-vdW": 6.47, "r²SCAN+rVV10": 7.09}], "agreement": {"margin": 0.05, "all methods": {"on_each_member's_sign": {"agree": 6, "disagree": 0, "too_close_to_tell": 1}, "on_each_pair's_order": {"agree": 21, "disagree": 0}}, "RPBE against rev-vdW-DF2": {"on_each_member's_sign": {"agree": 6, "disagree": 0, "too_close_to_tell": 1}, "on_each_pair's_order": {"agree": 21, "disagree": 0}, "mean_difference": 0.121, "mean_absolute_difference_as_percent_of_the_mean_size": 5.2, "mean_absolute_difference_in_changes_between_members_as_percent_of_their_mean_size": 4.9}, "BEEF-vdW against rev-vdW-DF2": {"on_each_member's_sign": {"agree": 6, "disagree": 0, "too_close_to_tell": 1}, "on_each_pair's_order": {"agree": 21, "disagree": 0}, "mean_difference": 0.0914, "mean_absolute_difference_as_percent_of_the_mean_size": 4.7, "mean_absolute_difference_in_changes_between_members_as_percent_of_their_mean_size": 4.7}, "r²SCAN+rVV10 against rev-vdW-DF2": {"on_each_member's_sign": {"agree": 6, "disagree": 0, "too_close_to_tell": 1}, "on_each_pair's_order": {"agree": 21, "disagree": 0}, "mean_difference": 0.344, "mean_absolute_difference_as_percent_of_the_mean_size": 13.7, "mean_absolute_difference_in_changes_between_members_as_percent_of_their_mean_size": 9.6}}}, {"quantity": "the deep state's energy over that on the face, in eV", "methods_and_checks": ["Plane-wave PAW DFT in VASP 6.6.1, with its usual datasets at 450 eV. rev-vdW-DF2 made the structures, from the proposals of the learned potential PET-MAD. RPBE, BEEF-vdW and r²SCAN+rVV10 are single points on those, with all lengths scaled to each one's own lattice. The face is an ideal one, in a small cell with no other defect, and energies are electronic unless they say otherwise. The shallow zone is the first 2 to 3 Å under the face, and the deep one the next as many. The values are for one atom going under, while any others stay on the face. Our check against measurements, mostly quoted ones, had only lone atoms in pure metals, with no halogen and only two on a lattice site. It added the interstitials' zero-point energies. For the deepest H's energy against the enthalpy of solution in the bulk, in 14 cases (H), rev-vdW-DF2 was off by a mean 0.11 eV (24% of their mean size), and by 21% in the changes between them, which met our mark. The first figure is 42% in RPBE, 52% in BEEF-vdW and 23% in r²SCAN+rVV10. For the face's state against the deepest, beside the enthalpy of segregation, in 15 cases (C, S, Si and H), rev-vdW-DF2 was off by a mean 0.29 eV (23% of their mean size), and by 56% in the changes between them, which missed our mark. The first figure is 25% in RPBE, 25% in BEEF-vdW and 30% in r²SCAN+rVV10. Those on a lattice site were off by 0.70 eV (50%) and 0.75 eV (79%), against measurements that we had marked beforehand as weak. For the barriers against measured ones, most of which are of diffusion in the bulk and were set beside the inner hop's, in 15 cases (C, H, N and O), rev-vdW-DF2 was off by a mean 0.24 eV (18% of their mean size), and by 34% in the changes between them, which missed our mark. The first figure is 17% in RPBE, 19% in BEEF-vdW and 19% in r²SCAN+rVV10."], "members": [{"member": "H", "rev-vdW-DF2": 1.04, "RPBE": 1.01, "BEEF-vdW": 1.05, "r²SCAN+rVV10": 1.16}, {"member": "B", "note": "The shallow state has one of the film's atoms 1.3 Å off its site, so its energy includes that rearrangement. The top before the deep state may be too high, as another route couldn't be settled in DFT. Its proposed saddle didn't converge.", "rev-vdW-DF2": 0.75, "RPBE": 0.77, "BEEF-vdW": 0.75, "r²SCAN+rVV10": 1.02}, {"member": "C", "note": "The deep state isn't the lowest that was found. A structure with one of the film's atoms moved by over 1.5 Å lies 0.05 eV lower, in rev-vdW-DF2 on the structures' mesh, and such structures weren't sought for themselves. The top before the shallow state may be too high, as another route couldn't be settled in DFT. Its proposed saddle didn't converge. The top before the deep state may be too high, as another route couldn't be settled in DFT. Its proposed saddle didn't converge. The top before the deep state has a minimum on its inner side that lies 0.18 eV under that side's state, so the barrier from there is that much higher.", "rev-vdW-DF2": 1.35, "RPBE": 1.44, "BEEF-vdW": 1.44, "r²SCAN+rVV10": 1.71}, {"member": "O", "note": "The top before the shallow state may be too high, as another route couldn't be settled in DFT. Its proposed saddle didn't converge.", "rev-vdW-DF2": 2.41, "RPBE": 2.6, "BEEF-vdW": 2.54, "r²SCAN+rVV10": 2.66}, {"member": "F", "rev-vdW-DF2": 3.58, "RPBE": 3.78, "BEEF-vdW": 3.72, "r²SCAN+rVV10": 3.83}, {"member": "P", "rev-vdW-DF2": 3.21, "RPBE": 3.22, "BEEF-vdW": 3.15, "r²SCAN+rVV10": 3.7}, {"member": "Cl", "note": "The shallow state isn't the lowest that was found. A structure with one of the film's atoms moved by over 1.5 Å lies 2.40 eV lower, in rev-vdW-DF2 on the structures' mesh, and such structures weren't sought for themselves. The deep state isn't the lowest that was found. A structure with one of the film's atoms moved by over 1.5 Å lies 1.12 eV lower, in rev-vdW-DF2 on the structures' mesh, and such structures weren't sought for themselves. The top before the shallow state may be too high, as another route couldn't be settled in DFT. Its proposed saddle didn't converge. The top before the deep state may be too high, as another route couldn't be settled in DFT. Its proposed saddle didn't converge.", "rev-vdW-DF2": 5.77, "RPBE": 5.9, "BEEF-vdW": 5.9, "r²SCAN+rVV10": 6.49}], "agreement": {"margin": 0.05, "all methods": {"on_each_member's_sign": {"agree": 7, "disagree": 0}, "on_each_pair's_order": {"agree": 21, "disagree": 0}}, "RPBE against rev-vdW-DF2": {"on_each_member's_sign": {"agree": 7, "disagree": 0}, "on_each_pair's_order": {"agree": 21, "disagree": 0}, "mean_difference": 0.0871, "mean_absolute_difference_as_percent_of_the_mean_size": 3.7, "mean_absolute_difference_in_changes_between_members_as_percent_of_their_mean_size": 5.3}, "BEEF-vdW against rev-vdW-DF2": {"on_each_member's_sign": {"agree": 7, "disagree": 0}, "on_each_pair's_order": {"agree": 21, "disagree": 0}, "mean_difference": 0.0629, "mean_absolute_difference_as_percent_of_the_mean_size": 3.1, "mean_absolute_difference_in_changes_between_members_as_percent_of_their_mean_size": 4.5}, "r²SCAN+rVV10 against rev-vdW-DF2": {"on_each_member's_sign": {"agree": 7, "disagree": 0}, "on_each_pair's_order": {"agree": 21, "disagree": 0}, "mean_difference": 0.351, "mean_absolute_difference_as_percent_of_the_mean_size": 13.6, "mean_absolute_difference_in_changes_between_members_as_percent_of_their_mean_size": 10.9}}}, {"quantity": "the barrier from the face to the shallow state, in eV", "methods_and_checks": ["Plane-wave PAW DFT in VASP 6.6.1, with its usual datasets at 450 eV. rev-vdW-DF2 made the structures, from the proposals of the learned potential PET-MAD. RPBE, BEEF-vdW and r²SCAN+rVV10 are single points on those, with all lengths scaled to each one's own lattice. The face is an ideal one, in a small cell with no other defect, and energies are electronic unless they say otherwise. The shallow zone is the first 2 to 3 Å under the face, and the deep one the next as many. The values are for one atom going under, while any others stay on the face. Our check against measurements, mostly quoted ones, had only lone atoms in pure metals, with no halogen and only two on a lattice site. It added the interstitials' zero-point energies. For the deepest H's energy against the enthalpy of solution in the bulk, in 14 cases (H), rev-vdW-DF2 was off by a mean 0.11 eV (24% of their mean size), and by 21% in the changes between them, which met our mark. The first figure is 42% in RPBE, 52% in BEEF-vdW and 23% in r²SCAN+rVV10. For the face's state against the deepest, beside the enthalpy of segregation, in 15 cases (C, S, Si and H), rev-vdW-DF2 was off by a mean 0.29 eV (23% of their mean size), and by 56% in the changes between them, which missed our mark. The first figure is 25% in RPBE, 25% in BEEF-vdW and 30% in r²SCAN+rVV10. Those on a lattice site were off by 0.70 eV (50%) and 0.75 eV (79%), against measurements that we had marked beforehand as weak. For the barriers against measured ones, most of which are of diffusion in the bulk and were set beside the inner hop's, in 15 cases (C, H, N and O), rev-vdW-DF2 was off by a mean 0.24 eV (18% of their mean size), and by 34% in the changes between them, which missed our mark. The first figure is 17% in RPBE, 19% in BEEF-vdW and 19% in r²SCAN+rVV10."], "members": [{"member": "H", "rev-vdW-DF2": 1.06, "RPBE": 1.07, "BEEF-vdW": 1.09, "r²SCAN+rVV10": 1.21}, {"member": "B", "note": "The shallow state has one of the film's atoms 1.3 Å off its site, so its energy includes that rearrangement. The top before the deep state may be too high, as another route couldn't be settled in DFT. Its proposed saddle didn't converge.", "rev-vdW-DF2": 0.39, "RPBE": 0.42, "BEEF-vdW": 0.41, "r²SCAN+rVV10": 0.56}, {"member": "C", "note": "The deep state isn't the lowest that was found. A structure with one of the film's atoms moved by over 1.5 Å lies 0.05 eV lower, in rev-vdW-DF2 on the structures' mesh, and such structures weren't sought for themselves. The top before the shallow state may be too high, as another route couldn't be settled in DFT. Its proposed saddle didn't converge. The top before the deep state may be too high, as another route couldn't be settled in DFT. Its proposed saddle didn't converge. The top before the deep state has a minimum on its inner side that lies 0.18 eV under that side's state, so the barrier from there is that much higher.", "rev-vdW-DF2": 0.7, "RPBE": 0.81, "BEEF-vdW": 0.77, "r²SCAN+rVV10": 0.93}, {"member": "O", "note": "The top before the shallow state may be too high, as another route couldn't be settled in DFT. Its proposed saddle didn't converge.", "rev-vdW-DF2": 3.23, "RPBE": 3.48, "BEEF-vdW": 3.42, "r²SCAN+rVV10": 3.62}, {"member": "F", "rev-vdW-DF2": 4.21, "RPBE": 4.43, "BEEF-vdW": 4.34, "r²SCAN+rVV10": 4.56}, {"member": "P", "rev-vdW-DF2": 3.4, "RPBE": 3.41, "BEEF-vdW": 3.33, "r²SCAN+rVV10": 3.9}, {"member": "Cl", "note": "The shallow state isn't the lowest that was found. A structure with one of the film's atoms moved by over 1.5 Å lies 2.40 eV lower, in rev-vdW-DF2 on the structures' mesh, and such structures weren't sought for themselves. The deep state isn't the lowest that was found. A structure with one of the film's atoms moved by over 1.5 Å lies 1.12 eV lower, in rev-vdW-DF2 on the structures' mesh, and such structures weren't sought for themselves. The top before the shallow state may be too high, as another route couldn't be settled in DFT. Its proposed saddle didn't converge. The top before the deep state may be too high, as another route couldn't be settled in DFT. Its proposed saddle didn't converge.", "rev-vdW-DF2": 6.27, "RPBE": 6.45, "BEEF-vdW": 6.47, "r²SCAN+rVV10": 7.09}], "agreement": {"margin": 0.05, "all methods": {"on_each_member's_sign": {"agree": 7, "disagree": 0}, "on_each_pair's_order": {"agree": 20, "disagree": 1}}, "RPBE against rev-vdW-DF2": {"on_each_member's_sign": {"agree": 7, "disagree": 0}, "on_each_pair's_order": {"agree": 20, "disagree": 1}, "mean_difference": 0.116, "mean_absolute_difference_as_percent_of_the_mean_size": 4.2, "mean_absolute_difference_in_changes_between_members_as_percent_of_their_mean_size": 4.8}, "BEEF-vdW against rev-vdW-DF2": {"on_each_member's_sign": {"agree": 7, "disagree": 0}, "on_each_pair's_order": {"agree": 20, "disagree": 1}, "mean_difference": 0.0814, "mean_absolute_difference_as_percent_of_the_mean_size": 3.7, "mean_absolute_difference_in_changes_between_members_as_percent_of_their_mean_size": 4.6}, "r²SCAN+rVV10 against rev-vdW-DF2": {"on_each_member's_sign": {"agree": 7, "disagree": 0}, "on_each_pair's_order": {"agree": 21, "disagree": 0}, "mean_difference": 0.373, "mean_absolute_difference_as_percent_of_the_mean_size": 13.6, "mean_absolute_difference_in_changes_between_members_as_percent_of_their_mean_size": 10.5}}}, {"quantity": "the barrier from the shallow state to the deep state, in eV", "methods_and_checks": ["Plane-wave PAW DFT in VASP 6.6.1, with its usual datasets at 450 eV. rev-vdW-DF2 made the structures, from the proposals of the learned potential PET-MAD. RPBE, BEEF-vdW and r²SCAN+rVV10 are single points on those, with all lengths scaled to each one's own lattice. The face is an ideal one, in a small cell with no other defect, and energies are electronic unless they say otherwise. The shallow zone is the first 2 to 3 Å under the face, and the deep one the next as many. The values are for one atom going under, while any others stay on the face. Our check against measurements, mostly quoted ones, had only lone atoms in pure metals, with no halogen and only two on a lattice site. It added the interstitials' zero-point energies. For the deepest H's energy against the enthalpy of solution in the bulk, in 14 cases (H), rev-vdW-DF2 was off by a mean 0.11 eV (24% of their mean size), and by 21% in the changes between them, which met our mark. The first figure is 42% in RPBE, 52% in BEEF-vdW and 23% in r²SCAN+rVV10. For the face's state against the deepest, beside the enthalpy of segregation, in 15 cases (C, S, Si and H), rev-vdW-DF2 was off by a mean 0.29 eV (23% of their mean size), and by 56% in the changes between them, which missed our mark. The first figure is 25% in RPBE, 25% in BEEF-vdW and 30% in r²SCAN+rVV10. Those on a lattice site were off by 0.70 eV (50%) and 0.75 eV (79%), against measurements that we had marked beforehand as weak. For the barriers against measured ones, most of which are of diffusion in the bulk and were set beside the inner hop's, in 15 cases (C, H, N and O), rev-vdW-DF2 was off by a mean 0.24 eV (18% of their mean size), and by 34% in the changes between them, which missed our mark. The first figure is 17% in RPBE, 19% in BEEF-vdW and 19% in r²SCAN+rVV10."], "members": [{"member": "B", "note": "The shallow state has one of the film's atoms 1.3 Å off its site, so its energy includes that rearrangement. The top before the deep state may be too high, as another route couldn't be settled in DFT. Its proposed saddle didn't converge.", "rev-vdW-DF2": 1.57, "RPBE": 1.53, "BEEF-vdW": 1.55, "r²SCAN+rVV10": 1.75}, {"member": "C", "note": "The deep state isn't the lowest that was found. A structure with one of the film's atoms moved by over 1.5 Å lies 0.05 eV lower, in rev-vdW-DF2 on the structures' mesh, and such structures weren't sought for themselves. The top before the shallow state may be too high, as another route couldn't be settled in DFT. Its proposed saddle didn't converge. The top before the deep state may be too high, as another route couldn't be settled in DFT. Its proposed saddle didn't converge. The top before the deep state has a minimum on its inner side that lies 0.18 eV under that side's state, so the barrier from there is that much higher.", "rev-vdW-DF2": 1.44, "RPBE": 1.45, "BEEF-vdW": 1.4, "r²SCAN+rVV10": 1.59}], "agreement": {"margin": 0.05, "all methods": {"on_each_member's_sign": {"agree": 2, "disagree": 0}, "on_each_pair's_order": {"agree": 1, "disagree": 0}}, "RPBE against rev-vdW-DF2": {"on_each_member's_sign": {"agree": 2, "disagree": 0}, "on_each_pair's_order": {"agree": 1, "disagree": 0}, "mean_difference": -0.015, "mean_absolute_difference_as_percent_of_the_mean_size": 1.7, "mean_absolute_difference_in_changes_between_members_as_percent_of_their_mean_size": 38.5}, "BEEF-vdW against rev-vdW-DF2": {"on_each_member's_sign": {"agree": 2, "disagree": 0}, "on_each_pair's_order": {"agree": 1, "disagree": 0}, "mean_difference": -0.03, "mean_absolute_difference_as_percent_of_the_mean_size": 2.0, "mean_absolute_difference_in_changes_between_members_as_percent_of_their_mean_size": 15.4}, "r²SCAN+rVV10 against rev-vdW-DF2": {"on_each_member's_sign": {"agree": 2, "disagree": 0}, "on_each_pair's_order": {"agree": 1, "disagree": 0}, "mean_difference": 0.165, "mean_absolute_difference_as_percent_of_the_mean_size": 11.0, "mean_absolute_difference_in_changes_between_members_as_percent_of_their_mean_size": 23.1}}}]}